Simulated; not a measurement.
{"formula": "C10H8Cl2MnN2", "space_group": "Pban", "property": "altermagnetism and spin splitting", "method": {"name": "r²SCAN+rVV10", "program": "dft", "known_error": "Its classing of a given order agreed with a second analysis for all 137 antiferromagnets in our tests, so it is as sure as the calculated order and structure."}, "notes": ["The remaining notes are on the crystal's structure and ground state.", "Without a U, the gap in r²SCAN+rVV10 of a compound with moments on an open d shell can be several times too narrow.", "r²SCAN+rVV10 can choose the wrong magnetic order, or give one to a crystal that really has none."], "values": {"is_altermagnet": false, "largest_spin_moment_within_a_sphere_μB": 4.24}, "structure": {"origin_choice": 2, "cell": {"a": 11.564, "b": 11.894, "c": 3.632}, "sites": [["N", "4g", 0.0557, 0.25, 0], ["H", "8m", 0.0468, 0.0844, 0.1616], ["H", "8m", 0.1671, 0.576, 0.1669], ["Mn", "2a", 0.25, 0.25, 0], ["C", "4g", 0.6864, 0.25, 0], ["C", "8m", 0.0043, 0.6573, 0.0869], ["C", "8m", 0.1238, 0.6533, 0.0887], ["Cl", "4j", 0.25, 0.1013, 0.5]], "relaxed_in": "r²SCAN+rVV10", "starting_structure": "a measured one from the Crystallography Open Database"}, "ground_state": {"method": "r²SCAN+rVV10", "program": "dft", "energy_above_hull_meV_per_atom": 186, "magnetic_order": "antiferromagnetic"}, "notes_on_the_results": {"notes": ["In the calculated order, spins are opposed in all of the Mn–Mn pairs at 3.63 Å. The real crystal's pattern can be another.", "It isn't an altermagnet, since a translation takes one spin's atoms to the other's, which makes the two spins' bands the same at every k-point. None of the orders that were searched is one."]}}